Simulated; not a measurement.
{"formula": "BaB2O4", "space_group": "R-3c", "property": "large polarons", "method": {"name": "r²SCAN, by Fröhlich's model and Feynman's solution of it, from the band masses, the Born charges and the vibrations at Γ", "program": "dft", "known_error": "In our tests on six simple semiconductors and halides, the electrons' coupling lay within 20% of the value that follows from measurements in five (listed by Devreese, arXiv:cond-mat/0004497) and was half of it in CuCl (whose measured phonon we took from memory), and holes, edges of d or f bands and compounds of Pb, Bi or Po weren't tested."}, "notes": ["Masses are in electron masses, at the polar phonons' energy from each band edge, and α is the Fröhlich coupling. The model leaves out short-range forces, which can trap a carrier whatever its α.", "Here k is in the reciprocal vectors of the cell that is given.", "The remaining notes are on the crystal's structure and ground state.", "A real form can lie above another if it is made at high pressure or temperature. DFT can also misrank two forms, as r²SCAN puts rutile above anatase, and hcp Co above bcc.", "The gap in r²SCAN is typically 20 to 30% too narrow, by our tests."], "structure": {"cell": {"a": 7.247, "c": 39.425}, "sites": [["Ba", "6a", 0, 0, 0.25], ["Ba", "12c", 0, 0, 0.1506], ["B", "36f", 0.0347, 0.2115, 0.4621], ["O", "36f", 0.0098, 0.2704, 0.7974], ["O", "36f", 0.0333, 0.2051, 0.5388]], "relaxed_in": "r²SCAN", "starting_structure": "a measured one from the Crystallography Open Database"}, "values": {"electron_frohlich_coupling": 3.48, "electron_polaron_binding_meV": 165, "electron_polaron_mass_m_e": 1.3, "hole_frohlich_coupling": 9.29, "hole_polaron_binding_meV": null, "hole_polaron_mass_m_e": null, "mean_longitudinal_polar_phonon_meV": 45}, "ground_state": {"method": "r²SCAN", "program": "dft", "energy_above_hull_meV_per_atom": 8, "magnetic_order": "none"}, "notes_on_the_results": {"notes": ["ε∞ is 2.62 and ε₀ is 6.94, and 1/ε∞ − 1/ε₀, as a mean over directions, is 0.237. The longitudinal polar modes that screen most lie between 20 and 185 meV. One mean stands for them only roughly.", "Electrons, at Γ: the conductivity mass is 0.59, and α uses ⟨√m⟩² = 0.60. Summed over the polar modes, α is 3.48, and with a mean phonon of 45 meV the length √(ħ/2mω) is 11.9 Å. The polaron is bound by 165 meV, and its mass is 1.3.", "Holes, at a point near k = (0.32, 0.33, 0.77): the conductivity mass is 3.1, and α uses ⟨√m⟩² = 4.0, over 2 bands. Summed over the polar modes, α is 9.29, and with a mean phonon of 43 meV the length √(ħ/2mω) is 4.7 Å. The polaron is bound by 519 meV, and its mass is 950. With the band's anisotropy, the coupling is taken to add to the polaron's mass as α = 12.21 would in a round band. The bands' mixing, which is left out, would make the polaron heavier. By direction and band, the masses run from about 1.3 to 54 or more, so one mass stands for them only roughly. The polaron's binding and mass count as no value, since so strongly coupled a carrier may well trap itself and hop, which a large polaron's model doesn't describe. Another valley at Γ, 0.08 eV further from the gap, is left out.", "The remaining notes are on the crystal's structure and ground state.", "The crystal lies 8 meV per atom above another structure of this formula, one from our own calculations in space group P2_1/c."]}, "run_times": {"this_property": ["r²SCAN DFPT Γ-point phonons, permittivity and Born charges with their ground state (42 atoms, 25 k-points, further k-points of its own for the field's response): 2.0 min on 16 vCPUs (AMD EPYC).", "r²SCAN single point with band energies, 2 runs (42 atoms, 25 k-points): 22 s (bands at 56 k-points) and 92 s (bands at 393 k-points) on 16 vCPUs (AMD EPYC).", "r²SCAN single point with band energies, 3 runs (42 atoms, 25 k-points): from 17 s to 20 s (both of those: bands at 3 k-points) on 4 vCPUs (AMD EPYC), summing to 55 s.", "Together these used 66 vCPU-minutes."]}}